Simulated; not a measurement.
{"formula": "TaNiTe2", "space_group": "Pmna", "property": "Bader charges", "method": {"name": "r²SCAN+rVV10, with Bader's analysis of the density", "program": "our DFT code", "known_error": "In our tests on over 100 crystals, our DFT code's and VASP's mean charges of an element differed by 0.01 e in the median, and by about 0.3 e at most, in perchlorates, where our DFT code's match a calculation with all the electrons."}, "notes": ["A Bader charge is not an oxidation state: in a salt it's usually smaller, and in an alloy it also counts how the atoms share the space.", "Our own script averages the atoms' charges, and gives any maximum of the density on a bond between two like atoms of a non-metal or metalloid to those atoms.", "Electrons between the atoms, as in an electride, count as an atom's unless the density has a maximum there.", "The values leave out spin–orbit coupling."], "structure": {"cell": {"a": 7.891, "b": 7.36, "c": 6.24}, "sites": [["Ni", "4h", 0, 0.1166, 0.1435], ["Ta", "4e", 0.2946, 0, 0], ["Te", "4g", 0.25, 0.3158, 0.25], ["Te", "4h", 0, 0.2219, 0.7491]], "relaxed_in": "r²SCAN+rVV10", "starting_structure": "a calculated one from the Materials Project"}, "values": {"mean_charges_e": {"Ni": -0.31, "Ta": 1.21, "Te": -0.45}, "mean_basin_volumes_Å3": {"Ni": 12.4, "Ta": 14.9, "Te": 31.6}}, "ground_state": {"method": "r²SCAN+rVV10", "program": "our DFT code", "energy_above_hull_meV_per_atom": 0, "magnetic_order": "none"}, "run_times": {"this_property": ["Our DFT code, r²SCAN+rVV10 single point with Bader charges (16 atoms, 240 k-points): 25 s on 16 vCPUs (AMD EPYC)."]}}